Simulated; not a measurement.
{"formula": "Na2MnGeS4", "space_group": "I-4", "property": "refractive index and optical absorption", "method": {"name": "r²SCAN by independent particles, moved to HSE06's gap, without excitons, local fields, phonons or spin–orbit coupling", "program": "dft", "known_error": "We have no test on magnets, and in our tests on 54 other crystals with direct gaps over 1.2 eV, it missed the refractive index measured below the gap by 3% on average."}, "notes": ["In a magnet one shift for all transitions is crude, and those within an ion's own shell, which colour many such crystals, are missing.", "The onsets share the error of HSE06's gap. In our tests on eight chalcogenides of divalent manganese, HSE06 missed the measured gap by 0.3 eV on average, and was about 1 eV too narrow in the one oxide.", "The remaining notes are on the crystal's structure and ground state.", "r²SCAN can choose the wrong magnetic order, or give one to a crystal that really has none."], "caution": "The crystal's structure or ground state is in some doubt; see the notes after the results.", "structure": {"cell": {"a": 6.399, "c": 9.203}, "sites": [["Na", "2a", 0, 0, 0], ["Na", "2c", 0, 0.5, 0.25], ["Mn", "2b", 0, 0, 0.5], ["Ge", "2d", 0, 0.5, 0.75], ["S", "8g", 0.1876, 0.2723, 0.6225]], "relaxed_in": "r²SCAN", "starting_structure": "a calculated one, made by putting other elements into a structure from the Materials Project or the Crystallography Open Database and relaxing it with the learned potential PET-OMat"}, "values": {"refractive_index_at_long_wavelengths": 2.06, "electronic_permittivity": 4.24, "refractive_index_at_589_nm": 2.14, "refractive_index_at_589_nm_by_polarisation": {"across c": 2.16, "along c": 2.11}, "birefringence_at_long_wavelengths": 0.049, "birefringence_at_589_nm": 0.047, "abbe_number": 17, "onset_of_direct_absorption_at_1_per_μm_eV": 3.35, "onset_above_band_gap_eV": 0.1, "onset_of_direct_absorption_at_10_per_μm_eV": 3.92, "direct_absorption_at_589_nm_per_μm": 0, "efficiency_of_an_ideal_solar_cell_0.5_μm_thick_by_direct_absorption_percent": 2.0}, "ground_state": {"method": "r²SCAN", "program": "dft", "energy_above_hull_meV_per_atom": 14, "magnetic_order": "antiferromagnetic"}, "notes_on_the_results": {"notes": ["Every transition is moved up by 1.10 eV, which makes the least direct gap 3.26 eV, as in HSE06. That is also its band gap, to within 0.02 eV.", "The transition across r²SCAN's least direct gap is forbidden or nearly so: its Kane energy 2|p|²/m is under 0.01 eV. The first transition at that point whose mean Kane energy is 1 eV or more lies 0.81 eV higher.", "The polarisations' onsets lie close together: their spread, from where one reaches 1 per μm to where all do, is 0.07 eV.", "Up to 10 eV, the mean ε₂, smoothed by 0.1 eV, has peaks of 1.0 at 3.9 eV, 1.4 at 4.4 eV and 6.5 at 8.2 eV.", "The remaining notes are on the crystal's structure and ground state.", "The crystal's relaxation began in space group C2 with 8 atoms in the primitive cell, and ended within 0.03 Å of the higher symmetry of space group I-4.", "Without a U, the gap in r²SCAN of a compound with moments on an open d shell can be several times too narrow."]}, "run_times": {"this_property": ["HSE06 single point with band energies (16 atoms, 24 k-points, bands at 4 k-points, spin-polarised): 26 s on 16 vCPUs (AMD EPYC).", "r²SCAN single point with independent-particle optics (16 atoms, 96 k-points, 151 bands, k·p interpolation between the k-points, spin-polarised): 50 s on 16 vCPUs (AMD EPYC).", "r²SCAN single point with independent-particle optics (16 atoms, 96 k-points, 1 k-point for the optics, 38 empty bands, spin-polarised): 30 s on 16 vCPUs (AMD EPYC).", "Together these used 28 vCPU-minutes."]}}